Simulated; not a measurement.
{"formula": "Sr4SbPO", "space_group": "I4mm", "property": "Bader charges", "method": {"name": "r²SCAN+rVV10, with Bader's analysis of the density", "program": "our DFT code", "known_error": "In our tests on over 100 crystals, our DFT code's and VASP's mean charges of an element differed by 0.01 e in the median, and by about 0.3 e at most, in perchlorates, where our DFT code's match a calculation with all the electrons."}, "notes": ["A Bader charge is not an oxidation state: in a salt it's usually smaller, and in an alloy it also counts how the atoms share the space.", "Our own script averages the atoms' charges, and gives any maximum of the density on a bond between two like atoms of a non-metal or metalloid to those atoms.", "The values leave out spin–orbit coupling.", "The remaining notes are on the crystal's structure and ground state.", "The gap in r²SCAN+rVV10 is typically 20 to 30% too narrow, by our tests.", "With spin–orbit coupling a gap in r²SCAN+rVV10 is usually too narrow, so it needn't be nearer the real one than the gap without."], "structure": {"cell": {"a": 4.847, "c": 16.954}, "sites": [["Sr", "2a", 0, 0, 0], ["Sr", "2a", 0, 0, 0.3536], ["Sr", "4b", 0, 0.5, 0.1599], ["Sb", "2a", 0, 0, 0.8045], ["P", "2a", 0, 0, 0.5336], ["O", "2a", 0, 0, 0.1452]], "relaxed_in": "r²SCAN+rVV10", "starting_structure": "a calculated one from the Open Quantum Materials Database"}, "values": {"mean_charges_e": {"Sr": 1.42, "Sb": -2.07, "P": -2.09, "O": -1.53}, "mean_basin_volumes_Å3": {"Sr": 20.2, "Sb": 56.3, "P": 45.5, "O": 16.5}}, "ground_state": {"method": "r²SCAN+rVV10", "program": "our DFT code", "energy_above_hull_meV_per_atom": 2, "magnetic_order": "none"}, "run_times": {"this_property": ["Our DFT code, r²SCAN+rVV10 single point with Bader charges (7 atoms, 243 k-points): 16 s on 4 vCPUs (AMD EPYC)."]}}